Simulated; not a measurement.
{"formula": "Sn3O4", "space_group": "P4_2/mbc", "property": "point defect", "of": {"defect": "S on O's site", "site": ["O", "8h", 0.1002, 0.6245, 0]}, "method": {"name": "r²SCAN supercell at one k-point, searched from several starting structures in PBEsol, corrected for its size, and set against HSE06's band edges", "program": "VASP 6.6.1, with our DFT code for the band edges and the permittivity, and pydefect 0.10.1 for the correction"}, "notes": ["An electron that might trap itself beside it wasn't sought. Only the nearest neighbours are listed, so longer bonds may be left out.", "The remaining notes are on the crystal's structure and ground state.", "The gap in r²SCAN is typically 20 to 30% too narrow, by our tests."], "caution": "Some of these results are doubtful; see the notes after them.", "structure": {"cell": {"a": 8.679, "c": 6.221}, "sites": [["Sn", "4d", 0, 0.5, 0.25], ["Sn", "8h", 0.1482, 0.1657, 0], ["O", "8g", 0.3314, 0.8314, 0.25], ["O", "8h", 0.1002, 0.6245, 0]], "relaxed_in": "r²SCAN", "starting_structure": "a guess, made by putting other elements into another crystal's structure, and relaxing or resizing it with learned potentials"}, "values": {"stable_charges": null, "transition_levels": null, "formation_energy_with_fermi_level_at_valence_band_top_eV": null, "formation_energy_with_fermi_level_in_mid_gap_eV": null}, "ground_state": {"method": "r²SCAN", "program": "our DFT code", "energy_above_hull_meV_per_atom": 38, "magnetic_order": "none"}, "notes_on_the_results": {"notes": ["Charges from +2 to −2 were calculated, in a supercell of 56 atoms whose images lie 10.7 Å apart. There, at one mean-value k-point, away from Γ, VASP relaxed 17 defect structures with PBEsol, and then, with r²SCAN, the best at each charge that the defect held. A relaxation stops, often at its first step in the second functional, once it is predicted to gain under 4 meV more in the first or 8 meV in the second, and that gain is counted. One that runs out of steps may have up to 50 meV left. The size correction (after Kumagai and Oba) uses a static permittivity of 11.0 to 14.0 by axis. Of three sites it is on the one that is lowest at a charge of 0, by 0.00 and 0.02 eV in PBEsol. Its other charges were started only there, and on another site its levels may differ.", "The band edges are HSE06's, by our DFT code, 2.4 eV apart. Aligned by the mean electrostatic potential, HSE06's valence-band top lies 0.31 eV below r²SCAN's, and its conduction-band bottom 0.21 eV above r²SCAN's, whose gap is 1.84 eV with the supercell's settings. These values leave out spin–orbit coupling, which hardly changes the ground state's gap. Unless it is said below, a deep level stays put while those edges move, so its depth changes by that edge's shift.", "The defect's levels aren't settled, since the search for a trapped hole found only one that is spread over many atoms, whose depth this method can't give.", "What follows is what came out all the same, and none of it is settled. The states that are counted give no level in the gap.", "At a charge of 0, it has 4 Sn at 2.45 to 2.80 Å and 2 O at 2.98 Å, where O had 4 Sn at 2.08 to 2.82 Å and 2 O at 3.11 Å, and lies 0.4 Å off the site.", "Formation energy, not settled: 1.02 eV with the Fermi level in mid-gap (1.02 eV at the valence-band top and 1.02 eV at the conduction-band bottom), under the conditions of growth that favour the defect most, with chemical potentials, counted from the elements at 0 K, of −0.98 eV for S and −2.80 eV for O, in equilibrium with elemental Sn, solid SnO₂ from the Materials Project and solid SnS from the Materials Project. These energies put the crystal 38 meV per atom above its competing phases of other formulas, so it is taken as level with them, which narrows the chemical potentials' range or fixes them.", "The remaining notes are on the crystal's structure and ground state.", "The crystal's relaxation began in space group Pbam with 28 atoms in the primitive cell, and ended within 0.03 Å of the higher symmetry of space group P4_2/mbc."], "on_the_method": {"known_error": "This sort of defect wasn't checked systematically, but donors' levels deeper than 0.1 eV were 0.4 eV from measured ones on average, and anion vacancies' 0.6 eV; formation energies were 0.5 eV off for Schottky and Frenkel pairs, nearly all in halides, and a like calculation of neutral oxygen vacancies was 0.8 eV off."}}, "run_times": {"this_property": ["Our DFT code, r²SCAN single point (28 atoms, 24 k-points): 21 s on 4 vCPUs (Intel Xeon).", "Our DFT code, r²SCAN single point (28 atoms, 72 k-points): 9 s on 16 vCPUs (Intel Xeon).", "Our DFT code, HSE06 single point with band energies (28 atoms, 36 k-points, bands at 1 k-point): 83 s on 32 vCPUs (Intel Xeon).", "Our DFT code, r²SCAN single point with band energies (28 atoms, 54 k-points, bands at 4 k-points): 8 s on 16 vCPUs (Intel Xeon).", "Our DFT code, r²SCAN DFPT Γ-point phonons, permittivity and Born charges with their ground state (28 atoms, 45 k-points, further k-points of its own for the field's response): 3.1 min on 16 vCPUs (Intel Xeon).", "pydefect, finite-size charge corrections, 13 runs: 2 to 3 s each on 4 vCPUs (AMD EPYC), summing to 29 s.", "Its runs, timed or not, include those on the perfect crystal, and any on an element, but not those behind its hull of competing phases."]}}